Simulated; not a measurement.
{"formula": "BaMoO4", "space_group": "I4_1/a", "property": "relaxed structure and ground state", "method": {"name": "PBEsol", "program": "VASP 6.6.1", "in_general": "The crystal is relaxed with density functional theory in VASP, a plane-wave PAW code, using PBEsol, a GGA functional, with spin. DFT starts from a learned potential's guess (PET-MAD or PET-OMat) where that lies near the starting structure, and from the starting structure too where the guess goes far. A few collinear magnetic orders are tried wherever a moment survives, and the relaxation keeps the starting symmetry unless such an order lowers it. All this is at 0 K, for perfectly ordered crystals, without zero-point energy, spin–orbit coupling, a Hubbard U or long-range dispersion forces. VASP gives the energies, forces and stresses, and our own optimiser moves the atoms and the cell, with the stress corrected for the finite cutoff."}, "structure": {"origin_choice": 2, "cell": {"a": 5.576, "c": 12.635}, "sites": [["Ba", "4a", 0, 0.25, 0.125], ["Mo", "4b", 0, 0.25, 0.625], ["O", "16f", 0.1238, 0.0167, 0.7033]], "relaxed_in": "PBEsol", "starting_structure": "a measured one from the Crystallography Open Database", "before_relaxation": {"space_group": "I4_1/a", "origin_choice": 2, "cell": {"a": 5.585, "c": 12.829}, "sites": [["Ba", "4a", 0, 0.25, 0.125], ["Mo", "4b", 0, 0.25, 0.625], ["O", "16f", 0.1146, 0.0217, 0.7]]}}, "values": {"volume_Å3_per_atom": 16.37, "density_g_per_cm3": 5.03, "formation_energy_eV_per_atom": -2.603, "band_gap_eV": 4.04, "least_direct_gap_eV": 4.04, "magnetic_order": "none"}, "measured": ["Measured at 298 K: a = 5.585 Å and c = 12.829 Å (Nogueira et al., Journal of Applied Crystallography, 2013; COD 2300459). The relaxed volume is 1.8% smaller. In the measured cell, the relaxed fractional coordinates put every atom within 0.08 Å of its measured place."], "notes_on_the_results": {"notes": ["Relaxed BaMoO₄: space group I4_1/a, 12 atoms in the primitive cell, 16.37 Å³ per atom, 5.03 g/cm³", "Neighbours: Ba has 8 O (4 at 2.72 and 4 at 2.76 Å) [BaO₈ triangular dodecahedron]. Mo has 4 O at 1.77 Å [MoO₄ tetrahedron]. O has 1 Mo at 1.77 Å and 2 Ba at 2.72 and 2.76 Å. The shortest Ba–Mo distance is 3.94 Å.", "Formation energy: −2.603 eV per atom, from bcc Ba (space group Im-3m), bcc Mo (space group Im-3m) and O₂ molecules.", "Magnetism: no moments survive from a start with parallel spins.", "Band gap (PBEsol): 4.04 eV, direct, at Γ."]}, "run_times": {"this_calculation": ["VASP, PBEsol single point, 2 runs (12 atoms): 47 s (32 k-points, spin-polarised, light settings) and 61 s (128 k-points) on 16 vCPUs (AMD EPYC).", "The learned potential PET-OMat, finite-difference Hessian to precondition DFT's relaxation (12 atoms): 8 s on 4 vCPUs (AMD EPYC).", "VASP, PBEsol relaxation (12 atoms, 32 k-points, 4 steps): 60 s on 16 vCPUs (Intel Xeon).", "VASP, PBEsol single point with band energies (12 atoms, 4×4×4 k-mesh, bands at 47 k-points): 79 s on 16 vCPUs (AMD EPYC).", "Together these used 66 vCPU-minutes."]}}